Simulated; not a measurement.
{"material": "amorphous SiO₂/largely crystalline HfO₂ with an oxide layer of 75% Al and 25% La", "family": "dipole layers between amorphous silica and largely crystalline hafnia", "design": {"dopant": "Al", "codopant": "La", "share": 25}, "added_cations_1e14_per_cm2": {"Al": 5.44, "La": 1.81}, "method": "Learned potentials made this structure. NEP89 quenched the two films, and PET-MAD relaxed them, and then, with every mass set to 25 u, melted the middle of the stack at 5000 K, held it at 3200 K for 4.5 ps, cooled it to 1400 K in 9 ps and then to 100 K, and relaxed it. r²SCAN at 500 eV (PAW, Γ point, dipole correction) then relaxed it for up to 12 steps, towards 0.12 eV/Å. Atoms tagged 0 stayed where the potentials put them, and those tagged 2 moved as one body. The undoped stacks' and crystalline oxides' values were calculated beforehand in the DFT code, with the same PAW files. A threshold shift is the vacuum step of a blank, which is the same stack with a layer of HfO₂, less this stack's.", "check_against_measurements": "This method missed its check: for six elements, differences between mean shifts were 0.32 V off, where 0.25 was allowed and predicting no change gives 0.44. That supports a large change's direction, and not its size. The other quantities are unchecked. Measured with Al alone, in other stacks: +40 mV for each 10¹⁴/cm² (Suarez-Segovia et al., IEEE Electron Device Letters), and +0.12 V for 0.56 nm of its oxide (Zheng et al., IEEE Transactions on Electron Devices, 2022).", "limits": "There is no silicon channel, gate metal or fixed charge, and the layer was put at the interface by hand. The potentials have no explicit long-range electrostatics. PET-MAD's energies favour large dipoles more than r²SCAN's do, so it probably exaggerates differences between layers. The slab's free faces can set its gap. The melt's height is fixed by an assumed volume for each oxide, which the added thickness mostly repeats.", "note": "This is one small glass. Its step scatters from glass to glass by 0.6 to 1.2 V, depending on the layer, so only the mean of many is a prediction. A state's shares are as the DFT code divides it among the atoms, and another division would give other shares.", "zero_of_the_shifts": "The blank only adds HfO₂ to HfO₂, which should shift nothing, yet its vacuum step lies 0.26 ± 0.05 V from that of the stack with no layer, for an unknown cause. So the zero of these shifts is unsure by about that much, and those from the blank were mostly more negative than the measured ones. This layer's mean shift is negative from the blank and positive from the stack with no layer, so the calculation doesn't show which way it moves a threshold.", "threshold_shift_of_all_cells_V": {"mean": -0.22, "standard_error": 0.081, "cells": 126, "mean_from_the_stack_with_no_layer": 0.052}, "r2SCAN": {"vacuum_step_hafnia_less_silica_eV": -1.113, "slab_gap_eV": 2.973, "highest_filled_state_shares": {"Si": 0.03, "O": 0.96, "Hf": 0.0, "Al": 0.01, "La": 0.0}, "lowest_empty_state_shares": {"Si": 0.44, "O": 0.54, "Hf": 0.0, "Al": 0.02, "La": 0.0}, "threshold_shift_V": -0.909, "largest_force_left_eV_per_angstrom": 0.075, "dopants": {"Al": {"effective_coordination_number": 4.2, "oxygen_bond_angstrom": 1.8, "share_of_its_oxygens_on_Si": 0.55, "share_of_its_oxygens_on_Hf": 0.4}, "La": {"effective_coordination_number": 5.4, "oxygen_bond_angstrom": 2.452, "share_of_its_oxygens_on_Si": 0.42, "share_of_its_oxygens_on_Hf": 0.5}}, "Si_O_Si_bridges": 40, "oxygens_on_one_Si": 15, "O_O_bonds": 0}, "structure_from_the_learned_potentials": {"cell_angstrom": [10.5, 10.5, 29.0], "elements": "Si O Si O Si O Si Si O O O Si O Si O O O Si O O O O Si O Si O O O O Si O O O O O O Si Si Si Si Si O O O O O Si O O O O O O O O O Si O O O Si Si O O O Si O Si O O Si Si O O Hf Hf O O Hf O Hf O O O O Hf Hf O Hf O Hf O O Hf O O O O O Hf O Hf O O O O Hf O O O O Hf O O Hf O O Hf Hf O O Hf O Hf Hf O Hf O O O Hf O O O Hf O O O O O O Hf Hf O Al O O Al O La O O O Al O O O Al O O Al Al La O", "tags": "01010000111111011111110110011001001011101000011110000010000101001101001012122112212112211222111221112121111122121111221112221212122122122212122211111111111111111111", "positions_angstrom": [[3.743, 9.258, 7.429], [3.098, 7.117, 13.112], [0.996, 9.025, 6.588], [1.95, 4.93, 12.015], [5.669, 6.847, 7.595], [3.729, 0.395, 7.643], [1.188, 6.043, 6.268], [9.689, 3.949, 6.037], [6.793, 0.105, 11.501], [1.568, 9.573, 13.822], [9.151, 3.886, 12.508], [8.714, 1.34, 9.471], [1.474, 8.634, 10.918], [10.078, 2.57, 12.835], [6.398, 7.084, 9.02], [6.297, 7.97, 12.997], [5.89, 4.954, 13.565], [6.119, 5.508, 15.089], [0.317, 4.607, 10.033], [9.116, 0.156, 10.493], [5.437, 4.582, 16.216], [0.68, 2.542, 11.629], [3.985, 4.706, 6.39], [9.107, 1.203, 12.868], [2.11, 5.791, 13.423], [5.349, 4.508, 5.464], [6.988, 3.467, 7.298], [8.602, 2.746, 10.257], [4.627, 3.776, 11.365], [10.188, 5.199, 8.703], [9.614, 4.097, 7.664], [8.646, 9.266, 12.855], [8.946, 6.193, 8.987], [3.477, 3.138, 6.628], [2.746, 4.85, 14.532], [4.702, 2.614, 8.71], [5.429, 3.607, 12.785], [7.837, 7.791, 12.63], [1.412, 3.832, 10.966], [4.295, 1.884, 7.325], [7.967, 3.708, 11.409], [2.595, 9.152, 6.28], [4.532, 5.652, 7.64], [8.241, 4.316, 5.332], [0.747, 9.041, 8.198], [2.561, 3.183, 10.02], [4.777, 1.316, 14.733], [7.97, 7.598, 11.005], [8.696, 6.73, 13.403], [8.18, 1.117, 6.293], [0.695, 7.567, 5.921], [9.844, 1.242, 8.303], [0.072, 10.287, 6.1], [0.232, 5.026, 5.451], [4.236, 1.198, 10.966], [2.716, 5.594, 5.865], [6.854, 4.629, 6.146], [5.634, 1.477, 6.513], [7.288, 1.22, 8.704], [6.805, 2.93, 12.229], [9.772, 1.103, 6.651], [8.316, 0.078, 11.924], [5.046, 8.304, 7.093], [3.22, 8.6, 8.822], [7.379, 5.048, 10.699], [7.642, 6.468, 9.932], [6.85, 6.189, 6.656], [1.749, 8.748, 9.405], [0.929, 5.877, 7.879], [10.278, 2.436, 5.853], [4.087, 2.644, 10.282], [7.044, 1.832, 7.208], [6.93, 8.491, 19.625], [3.011, 3.089, 21.656], [5.374, 1.444, 17.964], [1.762, 6.581, 23.242], [5.866, 4.836, 23.666], [5.419, 0.306, 13.716], [3.154, 10.028, 19.522], [0.616, 4.832, 23.668], [1.763, 3.083, 23.242], [4.218, 1.362, 19.963], [8.261, 3.083, 21.656], [9.61, 10.028, 18.028], [1.191, 3.425, 18.321], [9.674, 8.331, 22.138], [7.013, 3.084, 23.242], [3.979, 6.706, 17.878], [2.807, 2.905, 19.476], [0.618, 8.332, 23.662], [4.425, 8.335, 22.138], [5.54, 10.085, 21.852], [3.759, 4.831, 19.79], [5.33, 4.969, 18.155], [3.833, 2.881, 17.817], [0.618, 1.334, 23.665], [8.26, 6.586, 21.655], [9.373, 1.374, 20.043], [9.045, 6.711, 17.977], [5.145, 8.209, 16.875], [3.059, 4.837, 23.614], [7.807, 6.718, 19.616], [0.288, 6.58, 21.852], [7.672, 5.845, 15.521], [4.105, 8.305, 20.093], [1.748, 8.634, 19.182], [8.216, 9.966, 19.583], [9.518, 8.267, 19.996], [0.291, 3.084, 21.852], [3.009, 10.083, 21.654], [1.364, 9.14, 16.501], [9.675, 4.832, 22.139], [1.11, 6.316, 18.489], [6.724, 4.994, 19.804], [0.017, 1.498, 18.239], [6.991, 8.758, 16.54], [8.31, 1.337, 23.614], [1.762, 10.082, 23.239], [0.191, 8.224, 17.906], [1.744, 1.072, 19.267], [3.222, 0.98, 15.245], [9.676, 1.334, 22.138], [5.867, 1.334, 23.667], [7.011, 6.584, 23.241], [7.893, 3.132, 19.56], [3.06, 8.334, 23.612], [2.834, 6.794, 19.478], [3.059, 1.335, 23.607], [6.512, 6.612, 17.796], [8.307, 4.835, 23.61], [4.425, 4.835, 22.139], [9.31, 4.806, 19.937], [8.31, 8.334, 23.614], [8.259, 10.085, 21.657], [10.235, 4.874, 17.967], [5.539, 3.084, 21.854], [3.01, 6.584, 21.655], [5.868, 8.336, 23.665], [6.334, 3.19, 18.294], [0.286, 10.083, 21.852], [9.14, 3.05, 17.986], [4.427, 1.334, 22.136], [7.013, 10.084, 23.243], [5.539, 6.586, 21.851], [7.92, 7.245, 16.594], [4.616, 2.724, 13.884], [0.736, 6.486, 13.826], [4.71, 8.005, 13.732], [5.287, 6.918, 15.157], [10.003, 10.051, 14.978], [0.333, 2.592, 14.21], [0.464, 1.209, 16.393], [4.027, 9.201, 12.318], [5.125, 0.079, 12.014], [9.55, 7.828, 15.869], [6.992, 0.999, 19.126], [5.693, 1.419, 16.056], [9.754, 6.292, 14.75], [4.406, 9.981, 17.911], [10.327, 5.096, 16.038], [2.368, 8.681, 12.524], [2.551, 9.804, 15.326], [1.969, 3.127, 15.649], [4.029, 8.88, 15.255]]}, "structure_after_r2SCAN": {"cell_angstrom": [10.5, 10.5, 29.0], "elements": "Si O Si O Si O Si Si O O O Si O Si O O O Si O O O O Si O Si O O O O Si O O O O O O Si Si Si Si Si O O O O O Si O O O O O O O O O Si O O O Si Si O O O Si O Si O O Si Si O O Hf Hf O O Hf O Hf O O O O Hf Hf O Hf O Hf O O Hf O O O O O Hf O Hf O O O O Hf O O O O Hf O O Hf O O Hf Hf O O Hf O Hf Hf O Hf O O O Hf O O O Hf O O O O O O Hf Hf O Al O O Al O La O O O Al O O O Al O O Al Al La O", "tags": "01010000111111011111110110011001001011101000011110000010000101001101001012122112212112211222111221112121111122121111221112221212122122122212122211111111111111111111", "positions_angstrom": [[3.743, 9.258, 7.429], [3.043, 7.11, 12.985], [0.996, 9.025, 6.588], [1.935, 4.836, 12.006], [5.669, 6.847, 7.595], [3.729, 0.395, 7.643], [1.188, 6.043, 6.268], [9.689, 3.949, 6.037], [6.713, 0.09, 11.38], [1.465, 9.611, 13.734], [9.093, 3.883, 12.48], [8.71, 1.352, 9.462], [1.414, 8.616, 10.891], [9.994, 2.545, 12.763], [6.398, 7.084, 9.02], [6.208, 7.972, 12.89], [5.742, 4.982, 13.429], [5.948, 5.506, 14.96], [0.295, 4.615, 10.038], [9.085, 0.154, 10.472], [5.242, 4.562, 16.053], [0.593, 2.498, 11.557], [3.985, 4.706, 6.39], [8.98, 1.213, 12.8], [2.053, 5.811, 13.339], [5.349, 4.508, 5.464], [6.988, 3.467, 7.298], [8.573, 2.769, 10.225], [4.563, 3.786, 11.262], [10.188, 5.199, 8.703], [9.614, 4.097, 7.664], [8.53, 9.283, 12.823], [8.946, 6.193, 8.987], [3.477, 3.138, 6.628], [2.643, 4.951, 14.529], [4.702, 2.614, 8.71], [5.343, 3.611, 12.68], [7.753, 7.807, 12.555], [1.366, 3.783, 10.931], [4.295, 1.884, 7.325], [7.913, 3.721, 11.372], [2.595, 9.152, 6.28], [4.532, 5.652, 7.64], [8.241, 4.316, 5.332], [0.747, 9.041, 8.198], [2.489, 3.134, 9.958], [4.696, 1.314, 14.602], [7.959, 7.652, 10.941], [8.596, 6.707, 13.286], [8.18, 1.117, 6.293], [0.695, 7.567, 5.921], [9.844, 1.242, 8.303], [0.072, 10.287, 6.1], [0.232, 5.026, 5.451], [4.157, 1.191, 10.914], [2.716, 5.594, 5.865], [6.854, 4.629, 6.146], [5.634, 1.477, 6.513], [7.288, 1.22, 8.704], [6.736, 2.94, 12.166], [9.772, 1.103, 6.651], [8.217, 0.071, 11.857], [5.046, 8.304, 7.093], [3.22, 8.6, 8.822], [7.348, 5.078, 10.688], [7.643, 6.482, 9.913], [6.85, 6.189, 6.656], [1.743, 8.728, 9.397], [0.929, 5.877, 7.879], [10.278, 2.436, 5.853], [4.023, 2.631, 10.231], [7.044, 1.832, 7.208], [6.696, 8.494, 19.407], [2.748, 3.092, 21.438], [5.162, 1.444, 17.799], [1.5, 6.584, 23.024], [5.603, 4.838, 23.448], [5.38, 0.307, 13.61], [2.918, 10.026, 19.312], [0.353, 4.835, 23.45], [1.5, 3.086, 23.024], [3.99, 1.364, 19.756], [7.998, 3.086, 21.438], [9.412, 10.058, 17.806], [0.986, 3.445, 18.142], [9.411, 8.334, 21.92], [6.75, 3.087, 23.025], [3.781, 6.705, 17.694], [2.589, 2.911, 19.283], [0.355, 8.335, 23.444], [4.162, 8.338, 21.92], [5.277, 10.088, 21.634], [3.545, 4.83, 19.604], [5.121, 4.97, 17.984], [3.62, 2.879, 17.622], [0.355, 1.337, 23.447], [7.997, 6.589, 21.438], [9.132, 1.381, 19.832], [8.846, 6.703, 17.769], [4.99, 8.207, 16.744], [2.796, 4.84, 23.396], [7.583, 6.718, 19.395], [0.026, 6.583, 21.634], [7.49, 5.828, 15.374], [3.876, 8.314, 19.879], [1.519, 8.628, 19.02], [7.987, 9.962, 19.351], [9.28, 8.276, 19.772], [0.028, 3.087, 21.634], [2.746, 10.086, 21.436], [1.23, 9.162, 16.383], [9.412, 4.834, 21.921], [0.896, 6.322, 18.285], [6.501, 5.0, 19.612], [-0.174, 1.519, 18.075], [6.84, 8.761, 16.403], [8.047, 1.34, 23.396], [1.498, 10.085, 23.021], [-0.01, 8.232, 17.72], [1.517, 1.092, 19.126], [3.15, 0.984, 15.126], [9.412, 1.337, 21.92], [5.604, 1.336, 23.45], [6.748, 6.587, 23.023], [7.687, 3.133, 19.341], [2.797, 8.337, 23.395], [2.612, 6.797, 19.27], [2.796, 1.338, 23.389], [6.315, 6.603, 17.608], [8.044, 4.838, 23.393], [4.162, 4.838, 21.921], [9.087, 4.812, 19.723], [8.047, 8.337, 23.396], [7.996, 10.088, 21.439], [10.026, 4.883, 17.745], [5.276, 3.087, 21.636], [2.747, 6.587, 21.438], [5.605, 8.339, 23.447], [6.118, 3.189, 18.116], [0.024, 10.086, 21.634], [8.935, 3.057, 17.76], [4.164, 1.337, 21.918], [6.75, 10.087, 23.025], [5.276, 6.589, 21.633], [7.76, 7.249, 16.384], [4.511, 2.719, 13.757], [0.672, 6.555, 13.635], [4.615, 8.01, 13.612], [5.137, 6.925, 15.032], [9.887, 10.168, 14.871], [0.25, 2.505, 14.131], [0.417, 1.217, 16.286], [3.932, 9.212, 12.232], [5.052, 0.058, 11.923], [9.419, 7.846, 15.691], [6.759, 0.999, 18.953], [5.616, 1.435, 15.918], [9.716, 6.344, 14.581], [4.186, 9.993, 17.712], [10.199, 5.113, 15.83], [2.279, 8.686, 12.479], [2.438, 9.827, 15.24], [1.918, 3.139, 15.536], [3.906, 8.897, 15.11]]}, "run_times": ["melt and quench of 2 cells with the learned potential PET-MAD, 64 runs (164 atoms): 3,128 to 5,920 s each on 4 vCPUs (AMD EPYC).", "r²SCAN relaxation, 128 runs (164 atoms): 128 to 1,549 s each on 16 vCPUs (AMD EPYC, Intel Xeon).", "HSE06 single point, 4 runs (164 atoms): 584 to 747 s each on 16 vCPUs (Intel Xeon)."]}